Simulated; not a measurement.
{"formula": "CuAlF6", "space_group": "R-3", "property": "magnetic ground state among collinear orders", "method": {"name": "r²SCAN", "program": "dft", "known_error": "On insulators without a U in our tests, it told rightly whether a magnet has a net moment or is an antiferromagnet in 124 of 135, missed measured ordered moments by 0.4 μB on average, and gave an order to 9 of 22 that really have none. Its competing phases and elements may have used any of our builds. Put on one zero, their energies agreed within 0.13 meV per atom in nine of ten, but about one magnetic run in fifty ended in another state."}, "notes": ["The moments are spins alone, and a site's is that within a sphere whose radius is about 0.4 of its atom's shortest bond."], "caution": "Some of these results are doubtful; see the notes after them.", "structure": {"cell": {"a": 4.801, "c": 12.782}, "sites": [["Cu", "3a", 0, 0, 0], ["Al", "3b", 0, 0, 0.5], ["F", "18f", 0.0078, 0.3796, 0.248]], "relaxed_in": "r²SCAN", "starting_structure": "a calculated one from the Alexandria database"}, "values": {"magnetic_order": "ferromagnetic", "kind_of_order_is_decided_in_this_method": true, "net_moment_μB_per_formula_unit": 2.0, "magnetisation_T": 0.27, "site_moments_μB": {"Cu": 1.26, "F": 0.12}, "list_of_orders": [{"order": "parallel spins", "energy_meV_per_magnetic_atom": 0}, {"order": "spins opposed in none of the Cu–Cu pairs at 4.80 Å and half at 5.08 Å", "energy_meV_per_magnetic_atom": 1.6}, {"order": "spins opposed in none of the Cu–Cu pairs at 4.80 Å and all at 5.08 Å", "energy_meV_per_magnetic_atom": 3.3}, {"order": "spins opposed in 2/3 of the Cu–Cu pairs at 4.80 Å and 1/3 at 5.08 Å", "energy_meV_per_magnetic_atom": 3.4}]}, "ground_state": {"method": "r²SCAN", "program": "dft", "energy_above_hull_meV_per_atom": 37}, "notes_on_the_results": {"notes": ["By their coarse meshes of k-points, the list's energies can be several meV off.", "This is the lowest state found from six collinear starts. The list's distances and energies, per Cu, are from rougher runs with fewer k-points, on the structure relaxed from parallel spins. With the full k-points, and relaxed only where that promised a gain, the best other state of short period (spins opposed in none of the pairs at 4.80 Å and all at 5.08 Å) lies 3.3 meV per Cu higher. An order that turns over less often, as with two layers up and two down, or unevenly, as with one spin in four, lies closer to parallel spins, at +1.6 meV per Cu with the full k-points, but isn't counted as the best other state. The list leaves out further states, from +4.3 up.", "Without a U, the gap in r²SCAN of a compound with moments on an open d shell can be several times too narrow."]}}